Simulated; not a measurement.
{"formula": "Sc3Ag2Zn9", "space_group": "Immm", "property": "Bader charges", "method": {"name": "r²SCAN, with Bader's analysis of the density", "program": "our DFT code", "known_error": "In our tests on over 100 crystals, our DFT code's and VASP's mean charges of an element differed by 0.01 e in the median, and by about 0.3 e at most, in perchlorates, where our DFT code's match a calculation with all the electrons."}, "notes": ["Sites are numbered by element in the order of the structure's list, and are given only where an element's atoms differ by 0.05 e or more.", "A Bader charge is not an oxidation state: in a salt it's usually smaller, and in an alloy it also counts how the atoms share the space.", "Our own script averages the atoms' charges, and gives any maximum of the density on a bond between two like atoms of a non-metal or metalloid to those atoms.", "Electrons between the atoms, as in an electride, count as an atom's unless the density has a maximum there."], "caution": "The crystal's structure or ground state is in some doubt; see the notes after the results.", "values": {"mean_charges_e": {"Sc": 1.55, "Ag": -0.61, "Zn": -0.38}, "charges_of_unlike_sites_e": {"Zn1": -0.02, "Zn2": -0.38, "Zn3": -0.48}, "mean_basin_volumes_Å3": {"Sc": 12.5, "Ag": 20.2, "Zn": 17.1}}, "structure": {"cell": {"a": 4.287, "b": 8.491, "c": 12.731}, "sites": [["Sc", "2a", 0, 0, 0], ["Sc", "4i", 0, 0, 0.2904], ["Ag", "4h", 0, 0.1835, 0.5], ["Zn", "2d", 0.5, 0, 0.5], ["Zn", "8l", 0, 0.2821, 0.1371], ["Zn", "8l", 0, 0.3592, 0.3337]], "relaxed_in": "r²SCAN", "starting_structure": "a calculated one from the Alexandria database"}, "ground_state": {"method": "r²SCAN", "program": "our DFT code", "energy_above_hull_meV_per_atom": 34, "magnetic_order": "none"}, "notes_on_the_results": {"notes": ["The remaining notes are on the crystal's structure and ground state.", "The crystal's relaxation moved far from the starting structure."]}, "run_times": {"this_property": ["Our DFT code, r²SCAN single point with Bader charges (14 atoms, 400 k-points): 17 s on 16 vCPUs (AMD EPYC)."]}}